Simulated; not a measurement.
{"formula": "La4BiSbN", "space_group": "Cmcm", "property": "Bader charges", "method": {"name": "r²SCAN+rVV10, with Bader's analysis of the density", "program": "our DFT code", "known_error": "In our tests on over 100 crystals, our DFT code's and VASP's mean charges of an element differed by 0.01 e in the median, and by about 0.3 e at most, in perchlorates, where our DFT code's match a calculation with all the electrons."}, "notes": ["Sites are numbered by element in the order of the structure's list, and are given only where an element's atoms differ by 0.05 e or more.", "A Bader charge is not an oxidation state: in a salt it's usually smaller, and in an alloy it also counts how the atoms share the space.", "Our own script averages the atoms' charges, and gives any maximum of the density on a bond between two like atoms of a non-metal or metalloid to those atoms.", "Electrons between the atoms, as in an electride, count as an atom's unless the density has a maximum there.", "The values leave out spin–orbit coupling.", "The remaining notes are on the crystal's structure and ground state.", "r²SCAN+rVV10 can give a metal moments that are too large, or that the real one lacks, and can choose the wrong order."], "values": {"mean_charges_e": {"La": 1.35, "Bi": -1.77, "Sb": -1.88, "N": -1.76}, "charges_of_unlike_sites_e": {"La1": 1.25, "La2": 1.56, "La3": 1.3}, "mean_basin_volumes_Å3": {"La": 25.5, "Bi": 46.5, "Sb": 44.6, "N": 15.2}}, "structure": {"cell": {"a": 6.775, "b": 18.16, "c": 6.765}, "sites": [["La", "4c", 0, 0.0672, 0.25], ["La", "4c", 0, 0.4173, 0.25], ["La", "8d", 0.25, 0.25, 0], ["Bi", "4c", 0, 0.6095, 0.25], ["Sb", "4c", 0, 0.8865, 0.25], ["N", "4c", 0, 0.2875, 0.25]], "relaxed_in": "r²SCAN+rVV10", "starting_structure": "a calculated one from the Alexandria database"}, "ground_state": {"method": "r²SCAN+rVV10", "program": "our DFT code", "energy_above_hull_meV_per_atom": 67, "magnetic_order": "antiferromagnetic"}, "run_times": {"this_property": ["Our DFT code, r²SCAN+rVV10 single point with Bader charges (28 atoms, 120 k-points, spin-polarised): 2.6 min on 16 vCPUs (AMD EPYC)."]}}